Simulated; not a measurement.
{"formula": "CoPdSe4", "space_group": "P2_1/c", "property": "magnetic ground state among collinear orders", "method": {"name": "r²SCAN", "program": "dft", "known_error": "On metals of V to Ni other than oxides and halides in our tests, it told rightly whether a magnet has a net moment or is an antiferromagnet in 82 of 96, made strong magnets' net moments 14% too large on average, and gave moments to 13 of 22 that have no magnetic order. Its competing phases and elements may have used any of our builds. Put on one zero, their energies agreed within 0.13 meV per atom in nine of ten, but about one magnetic run in fifty ended in another state."}, "notes": ["The moments are spins alone, and a site's is that within a sphere whose radius is about 0.4 of its atom's shortest bond.", "A label such as Se2 counts that element's sites, in the structure's order.", "The polarisation is averaged over about 0.1 eV.", "Moments that are too large can reverse the polarisation's sign, as they do in iron.", "In our tests r²SCAN made most magnetic metals' net moments too large, a few by over half. A weak moment can be several times too large, and even a large one may not be real.", "Without a U, r²SCAN can turn an insulating sulfide or selenide with moments into a metal, as r²SCAN did GaV₄S₈ in our tests, though most such metals had no gap in HSE06 either."], "caution": "Some of these results are doubtful; see the notes after them.", "values": {"magnetic_order": "ferromagnetic", "kind_of_order_is_decided_in_this_method": false, "net_moment_μB_per_formula_unit": 1.35, "magnetisation_T": 0.14, "site_moments_μB": {"Co": 1.59, "Pd": -0.1, "Se2": -0.03}, "spin_polarisation_at_fermi_level_percent": 29, "list_of_orders": [{"order": "parallel spins", "energy_meV_per_magnetic_atom": 0}, {"order": "spins opposed in none of the Co–Co pairs at 4.33 Å, half at 6.01 Å and none at 6.11 Å", "energy_meV_per_magnetic_atom": 7.9}, {"order": "spins opposed in none of the Co–Co pairs at 4.33 Å, all at 6.01 Å and none at 6.11 Å", "energy_meV_per_magnetic_atom": 11.9}, {"order": "spins opposed in all of the Co–Co pairs at 4.33 Å, none at 6.01 Å and none at 6.11 Å", "energy_meV_per_magnetic_atom": 35}]}, "structure": {"cell": {"a": 6.012, "b": 6.114, "c": 6.131, "beta": 89.84}, "sites": [["Co", "2a", 0, 0, 0], ["Pd", "2d", 0.5, 0, 0.5], ["Se", "4e", 0.106, 0.1191, 0.6178], ["Se", "4e", 0.3757, 0.6088, 0.6075]], "relaxed_in": "r²SCAN", "starting_structure": "a calculated one, made by putting other elements into a structure from the Materials Project or the Crystallography Open Database and relaxing it with the learned potential PET-OMat"}, "ground_state": {"method": "r²SCAN", "program": "dft", "energy_above_hull_meV_per_atom": 45}, "notes_on_the_results": {"notes": ["By their coarse meshes of k-points, the list's energies can be several meV off.", "The magnetic order is undecided, since the lowest states are too close to rank with confidence. One of them has opposed spins and no net moment, and the values are for another.", "This is the lowest state found from 17 collinear starts. The list's distances and energies, per Co, are from rougher runs with fewer k-points, on the structure relaxed from parallel spins. With the two compared states relaxed and with the full k-points, the best other state of short period (spins opposed in none of the pairs at 4.33 Å, all at 6.01 Å and none at 6.11 Å) lies 8.8 meV per Co higher. An order that turns over less often, as with two layers up and two down, or unevenly, as with one spin in four, lies closer to parallel spins, at +3.5 meV per Co with the full k-points, but isn't counted as the best other state. The list leaves out further states, from +43 up."]}}